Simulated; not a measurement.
{"formula": "CaUMo4O16", "space_group": "P2/c", "property": "band gap", "method": {"name": "HSE06, without phonons or spin–orbit coupling, but for the values that name the coupling", "program": "dft", "known_error": ""}, "notes": ["Whether the gap is direct is left open, since the calculated cell is nearly 2 copies of a smaller one, whose bands it folds together.", "The change that spin–orbit coupling makes to the gap is from HSE06 made self-consistent with it.", "HSE06's band edges weren't searched for again with the coupling, so its gap with that may really be narrower."], "caution": "The crystal's structure or ground state is in some doubt; see the notes after the results.", "values": {"band_gap_eV": 3.91, "gap_type": null, "least_direct_gap_eV": null, "band_gap_with_spin_orbit_eV": 3.72}, "structure": {"cell": {"a": 8.24, "b": 6.687, "c": 14.043, "beta": 125.47}, "sites": [["Ca", "2e", 0, 0.2005, 0.25], ["U", "2f", 0.5, 0.2015, 0.25], ["Mo", "4g", 0.1998, 0.3297, 0.9036], ["Mo", "4g", 0.2972, 0.3302, 0.5927], ["O", "2e", 0, 0.5655, 0.25], ["O", "2f", 0.5, 0.5603, 0.25], ["O", "4g", 0.0949, 0.3443, 0.5979], ["O", "4g", 0.136, 0.0816, 0.8754], ["O", "4g", 0.1866, 0.3515, 0.4376], ["O", "4g", 0.2836, 0.2007, 0.2523], ["O", "4g", 0.3132, 0.3507, 0.0661], ["O", "4g", 0.371, 0.0783, 0.6277], ["O", "4g", 0.4065, 0.3477, 0.9026]], "relaxed_in": "r²SCAN", "starting_structure": "a measured one from the Crystallography Open Database"}, "ground_state": {"method": "r²SCAN", "program": "dft", "energy_above_hull_meV_per_atom": 0, "band_gap_eV": 2.43, "band_gap_with_spin_orbit_eV": 2.16, "magnetic_order": "none"}, "notes_on_the_results": {"notes": ["A uranyl group also absorbs light from about 2.5 eV (Skrodzki et al., 2018, Sci. Rep. 8, 11629), by an excitation within the group, which a band gap leaves out.", "The remaining notes are on the crystal's structure and ground state.", "The ground state's band edges weren't searched for again with spin–orbit coupling, so its gap with that may be too wide."]}, "run_times": {"this_property": ["HSE06 single point with band energies (44 atoms, 18 k-points, bands at 6 k-points): 6.8 min on 32 vCPUs (AMD EPYC).", "HSE06 single point with band energies (44 atoms, 8 k-points, bands at 1 k-point): 3.0 min on 16 vCPUs (AMD EPYC).", "HSE06+SOC single point with band energies (44 atoms, 8 k-points, bands at 1 k-point): 15 min on 32 vCPUs (Intel Xeon).", "Together these used 13 vCPU-hours."]}}